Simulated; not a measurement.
{"formula": "TlIn3F10", "space_group": "Pmma", "property": "Seebeck coefficient against doping and temperature", "of": {"carriers": "holes"}, "method": {"name": "Boltzmann equation at a constant relaxation time, on HSE06's bands with spin–orbit coupling, as our own script fitted them to its levels and r²SCAN's", "program": "The DFT code and BoltzTraP2 26.3.1", "known_error": "In our only tests with gaps over 1 eV in r²SCAN, on three oxides and TiCoSb, whose gaps reach 2.2 eV, it fell short of all 14 measured coefficients, typically by a third."}, "notes": ["BoltzTraP2 interpolated the bands from 161 k-points that symmetry leaves distinct, and misses further points near the edges by about 1 meV.", "Each mass is that of one parabolic band with as many holes and the same conductivity or Seebeck coefficient.", "While one sign of carrier conducts, the coefficient depends on how the relaxation time changes with energy, and not on its length. The second set of values has scattering in proportion to the density of states, which in doped crystals missed measurements by more, nearly always falling short, and sometimes had the wrong sign.", "Doping only moves the Fermi level in the static crystal's bands, which is crude at 10²¹ per cm³. Phonon drag and polarons are left out, and whether the crystal can be so doped or so heated isn't calculated.", "The remaining notes are on the crystal's structure and ground state.", "Without spin–orbit coupling, the gap in r²SCAN of a halide of Tl or Pb is typically about 10% too narrow."], "caution": "Some of these results are doubtful; see the notes after them.", "values": {"net_doping_per_cm3": [1e+18, 1e+19, 1e+20, 1e+21], "seebeck_coefficient_microvolt_per_K": {"300 K": [709, 511, 313, 121], "600 K": [762, 564, 365, 166], "900 K": [787, 589, 390, 189]}, "seebeck_coefficient_with_scattering_by_density_of_states_microvolt_per_K": {"300 K": [697, 499, 303, 121], "600 K": [771, 572, 375, 182], "900 K": [813, 615, 417, 222]}, "seebeck_coefficient_by_axis_microvolt_per_K": {"a": {"300 K": [702, 503, 305, 113], "600 K": [748, 550, 351, 148], "900 K": [766, 568, 369, 165]}, "b": {"300 K": [740, 542, 346, 161], "600 K": [783, 585, 386, 179], "900 K": [802, 604, 405, 201]}, "c": {"300 K": [741, 543, 345, 145], "600 K": [804, 606, 407, 209], "900 K": [833, 634, 436, 235]}}, "conductivity_over_relaxation_time_1e18_per_ohm_m_s": {"300 K": [0.0066, 0.066, 0.66, 6.2], "600 K": [0.0059, 0.059, 0.59, 5.6], "900 K": [0.0054, 0.054, 0.54, 5.1]}, "conductivity_over_relaxation_time_by_axis_1e18_per_ohm_m_s": {"a": {"300 K": [0.016, 0.16, 1.6, 14], "600 K": [0.013, 0.13, 1.3, 12], "900 K": [0.011, 0.11, 1.1, 10]}, "b": {"300 K": [0.00014, 0.0014, 0.015, 0.16], "600 K": [0.00016, 0.0016, 0.016, 0.17], "900 K": [0.00016, 0.0016, 0.016, 0.16]}, "c": {"300 K": [0.0038, 0.038, 0.38, 4.3], "600 K": [0.0044, 0.044, 0.45, 4.7], "900 K": [0.005, 0.05, 0.5, 5.3]}}, "fermi_level_below_the_valence_band_top_eV": {"300 K": [-0.16, -0.1, -0.04, 0.04], "600 K": [-0.36, -0.24, -0.12, 0.02], "900 K": [-0.57, -0.39, -0.21, -0.01]}, "conductivity_mass_in_electron_masses": {"300 K": [4.2, 4.2, 4.3, 4.5], "600 K": [4.8, 4.8, 4.8, 5.0], "900 K": [5.2, 5.2, 5.2, 5.5]}, "seebeck_mass_in_electron_masses": {"300 K": [5.3, 5.3, 5.3, 4.5], "600 K": [4.0, 4.0, 4.0, 3.5], "900 K": [3.2, 3.2, 3.2, 2.9]}, "highest_power_factor_over_relaxation_time_1e10_W_per_m_K2_s": {"300 K": 10, "600 K": 15, "900 K": 18}, "doping_at_that_power_factor_per_cm3": {"300 K": 5e+20, "600 K": 8e+20, "900 K": 1e+21}, "seebeck_coefficient_at_that_power_factor_microvolt_per_K": {"300 K": 172, "600 K": 182, "900 K": 189}, "gap_of_these_bands_eV": 5.0}, "structure": {"cell": {"a": 7.984, "b": 7.806, "c": 6.648}, "sites": [["Tl", "2e", 0.25, 0, 0.0098], ["In", "2b", 0, 0.5, 0], ["In", "4h", 0, 0.2302, 0.5], ["F", "2d", 0, 0.5, 0.5], ["F", "2f", 0.25, 0.5, 0.9034], ["F", "4i", 0.0425, 0, 0.3242], ["F", "4k", 0.25, 0.2181, 0.5869], ["F", "8l", 0.0608, 0.3017, 0.1948]], "relaxed_in": "r²SCAN", "starting_structure": "a calculated one from the Materials Cloud three-dimensional crystals database, as copied in the data set Massive Atomic Diversity"}, "ground_state": {"method": "r²SCAN", "program": "dft", "energy_above_hull_meV_per_atom": 0, "magnetic_order": "none"}, "notes_on_the_results": {"notes": ["The bands are r²SCAN's, corrected by a fit to HSE06's own levels at 50 k-points. Near the edges the fit misses a point that is left out of it by about 8 meV, on average.", "The bands have a gap of 5.00 eV, against a gap of 4.27 eV in r²SCAN with spin–orbit coupling.", "Within 0.3 eV of their top, the valence bands have maxima at the zone-boundary point k = (0, 0.5, 0) (one valley) and at the zone-boundary point k = (0.5, 0, 0.5) (one valley, 0.16 eV lower). Here k is in the reciprocal axes of the conventional cell. Valleys with a barrier of under 15 meV between them count as one.", "The values without an axis are for grains of all orientations side by side. It can conduct under 5% as well along b as it does at best, so the coefficient there is of little use.", "The highest power factor is sought among the dopings of 10¹⁷ to 10²¹ per cm³ that give the coefficient the carriers' own sign, and leave the Fermi level within 0.5 eV of the gap. At 900 K it is still rising at one of those limits."]}, "run_times": {"this_property": ["r²SCAN+SOC single point with band energies, 6 runs (28 atoms, 24 k-points): from 21 s (bands at 8 k-points) to 1.8 min (bands at 46 k-points) on 16 vCPUs, summing to 6.1 min.", "Gaussian-process model of a hybrid's correction to the bands, 4 runs: 1 to 3 s each on 4 vCPUs, summing to 7 s.", "HSE06+SOC single point with band energies, 7 runs (28 atoms, 3×3×3 k-mesh, bands at 6 k-points, light settings): 3.1 to 6.9 min each on 16 vCPUs, summing to 40 min.", "BoltzTraP2, band interpolation and Boltzmann transport (28 atoms, 4 bands, 161 irreducible k-points): 4 s on 4 vCPUs (AMD EPYC).", "BoltzTraP2, band interpolation and search for valleys (28 atoms, 4 bands, 161 irreducible k-points): 3 s on 4 vCPUs (AMD EPYC).", "Together these used 12 vCPU-hours."]}}